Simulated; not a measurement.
{"title": "First ligand exchange, on hydroxylated α-Al₂O₃(0001), with 15.3 bridging OH per nm²: Cu(dmap)₂ binds at O–H and loses dmap as Hdmap", "sort": "first ligand exchange", "process": "Steps of this sort occur in a precursor's half-cycle of atomic layer deposition. These molecules and this surface are one of many combinations that were calculated for comparison, and need not be a working process.", "equation": "O–H* + Cu(dmap)₂ → O–Cu(dmap)* + Hdmap", "notation": "A star marks what is bound to the surface. dmap is 1-dimethylamino-2-propoxo.", "surface": "hydroxylated α-Al₂O₃(0001), with 15.3 bridging OH per nm²", "molecules": ["Cu(dmap)₂, bis(1-dimethylamino-2-propoxo)copper", "Hdmap, 1-dimethylamino-2-propanol"], "series": [{"series": "on several surfaces: Cu(dmap)₂ binds at X–H and loses dmap as Hdmap", "what_changes": "the surface", "here": "hydroxylated α-Al₂O₃(0001), with 15.3 bridging OH per nm²"}, {"series": "on hydroxylated α-Al₂O₃(0001), with 15.3 bridging OH per nm²: CuL₂ binds at O–H and loses L as HL", "what_changes": "the ligand L", "here": "dmap"}], "method": {"slab": "The slab was cut from the bulk crystal, with 4 Al–O₃–Al layers, of which the lowest is held. Each outer Al was replaced by three H. Its back is bare and relaxed. The cell has r²SCAN+rVV10's own lattice constants. For this record DFT relaxed all but the 35 held atoms of the slab's 154 (Al₄₉H₂₁O₈₄), in a periodic cell of 12.58 by 12.58 Å at 120° (1.37 nm²) that is 25 Å high.", "dft": "Plane-wave PAW DFT in our DFT code, with a cutoff of 540 eV (around which the plane waves fade out), the Γ point alone, Gaussian smearing of 0.01 eV and a dipole correction. Each gas is one molecule in a box, at the same cutoff. Structures were converged on r²SCAN+rVV10's own forces, to 0.03 eV/Å unless a doubt says otherwise, by our optimiser, in which a learned potential only chooses the next point. Each energy is then a single point with a search for lower electronic states, magnetic ones included. The values in HSE06-D3(BJ), rev-vdW-DF2, RPBE and ωB97M-V are such single points on r²SCAN+rVV10's structures, and not those methods' own minima or saddles. RPBE has no dispersion term, so can put a state that dispersion binds, as it does a large adsorbed molecule, far too high.", "search": "Paths were searched with the potential PET-MAD (PET-MAD-S 1.6, learned from r²SCAN without spin), with D3(BJ) added. From 28 choices of reacting atoms it relaxed 203 poses with the bonds half made, tried to climb from 32 of them to saddles, and drove the bonds from 20 other starts, and found 34 paths, repeats included. The choices were of these sorts: at an OH bonded to two Al, with that group's own hydrogen; at an OH bonded to two Al, with the proton of a neighbour, an OH bonded to two Al; at an OH bonded to two Al, with that group's own hydrogen, from a start that also touches an OH bonded to two Al. A second learned potential made 169 further searches for saddles and relaxed 200 poses of the adsorbed gas. 8 of the lowest paths were then tried in DFT. The record gives one that runs downhill from the gas if there is one, and otherwise the lowest, preferring those without side reactions. Each saddle has a negative curvature in DFT, and was followed down on both sides. A lower path, or another reaction altogether, may exist. Any barrier between the gas and the path's start wasn't searched for in DFT.", "zero_point_terms": "They are harmonic, from the vibrations of 17 atoms at and around the reacting bonds, with all the others held. Each is for r²SCAN+rVV10's own states, and needn't suit a method whose value is between others. None is given for a value whose free molecule isn't wholly among those atoms."}, "known_errors": ["This sort of step missed our check against measurements. Against 4 measured apparent activation energies, of silanes with silica's OH and of water with Al–CH₃, with zero-point terms added, r²SCAN+rVV10 was off by 0.27 eV on average (31% of their mean size), and too low in 2. On the same structures the error was 0.26 eV (30%) in HSE06-D3(BJ), 0.28 eV (33%) in rev-vdW-DF2, 0.48 eV (56%) in RPBE. Of 5 differences over 0.3 eV between those cases, r²SCAN+rVV10 had the right sign in 3, and was off by 0.45 eV (55%) on average. One reference was measured in supercritical CO₂, and one is our slope through two measured rates. No barrier of a metal precursor, or on a nitride, was checked. As a rough test of energies, one molecule's ligand exchanges in r²SCAN+rVV10 released this share of a whole cycle's measured heat, which includes the film's condensation: 72% for Al₂O₃.", "In 97 random steps of this kind, searched with one potential, a second search with twice the tries found a path more than 0.1 eV lower, or one with no barrier, in 16, where barriers averaged 0.9 eV. Three slower ones hadn't ended, and neither search can find a mechanism that wasn't among its routes.", "On our structures, mostly of non-metals, VASP's single points repeated 133 of r²SCAN+rVV10's barriers to 0.008 eV on average (1% of their mean size), and 159 reaction energies to 0.012 eV (1%). A finer k-mesh moved such values by under 0.01 eV on average (under 1%), and by 0.17 eV at most.", "Energies are electronic ones, extrapolated to no smearing, with no zero-point, thermal or entropy terms and no spin–orbit coupling. They hold for this slab and coverage, and the slab's size wasn't varied for this case."], "doubts": ["Some of these results are doubtful; see the notes after them."], "reacting_bonds": {"site_and_mechanism": "at an OH bonded to two Al, with the proton of a neighbour, an OH bonded to two Al", "bonds_to_form": ["H144–O156", "Cu155–O128"], "bonds_to_break": ["O124–H144"], "pairs_that_the_search_drew_together": ["H151–O124"], "bonds_free_to_break_or_stay": ["Cu155–O156", "Cu155–N160", "O128–H151"]}, "outcome": "One saddle was found on the path. The path's largest rise is from the adsorbed complex to the products apart.", "values": [{"quantity": "barrier", "definition": "The energy of the saddle less that of the adsorbed complex. The path itself starts 0.33 eV above the latter, and no barrier between those two was calculated.", "eV": {"r²SCAN+rVV10": 1.11, "HSE06-D3(BJ)": 1.06, "rev-vdW-DF2": 1.02, "RPBE": 0.97, "ωB97M-V": 1.13}, "agreement": "The slab's 4 methods with dispersion span 0.11 eV, or 10% of r²SCAN+rVV10's value.", "zero_point_term_to_add_eV": {"r²SCAN+rVV10": -0.1}}, {"quantity": "saddle's energy from the gas", "definition": "The energy of the saddle less that of the reactants apart. It's negative where the saddle lies below the gas's level.", "eV": {"r²SCAN+rVV10": -0.58, "HSE06-D3(BJ)": -0.81, "rev-vdW-DF2": -0.43, "RPBE": 1.68, "ωB97M-V": -0.69}, "agreement": "The slab's 4 methods with dispersion agree on the sign, and span 0.38 eV, or 66% of r²SCAN+rVV10's value. RPBE, without dispersion, has the opposite sign to r²SCAN+rVV10."}, {"quantity": "reverse barrier", "definition": "The energy of the saddle less that of the path's end.", "eV": {"r²SCAN+rVV10": 0.09, "HSE06-D3(BJ)": 0.09, "rev-vdW-DF2": 0.07, "RPBE": 0.1, "ωB97M-V": 0.13}, "agreement": "The slab's 4 methods with dispersion span 0.06 eV.", "zero_point_term_to_add_eV": {"r²SCAN+rVV10": -0.09}}, {"quantity": "largest rise", "definition": "Each method's own largest rise from one state to a later one, between the reactants and the products, among the states that it calculated. In r²SCAN+rVV10 it's from the adsorbed complex to the products apart.", "eV": {"r²SCAN+rVV10": 1.86, "HSE06-D3(BJ)": 1.77, "rev-vdW-DF2": 1.72, "RPBE": 1.68, "ωB97M-V": 1.89}, "agreement": "The slab's 4 methods with dispersion span 0.17 eV, or 9% of r²SCAN+rVV10's value."}, {"quantity": "adsorption energy", "definition": "The energy of the adsorbed complex less that of the reactants apart. It's negative where the gas binds, before it reacts. Only places near the reacting sites were searched.", "eV": {"r²SCAN+rVV10": -1.69, "HSE06-D3(BJ)": -1.87, "rev-vdW-DF2": -1.45, "RPBE": 0.72, "ωB97M-V": -1.83}, "agreement": "The slab's 4 methods with dispersion agree on the sign, and span 0.42 eV, or 25% of r²SCAN+rVV10's value. RPBE, without dispersion, has the opposite sign to r²SCAN+rVV10."}, {"quantity": "reaction energy", "definition": "The energy of the products apart less that of the reactants apart. It's negative where the step releases energy. The surface after was relaxed from this path's end, and may not be in its lowest form.", "eV": {"r²SCAN+rVV10": 0.17, "HSE06-D3(BJ)": -0.1, "rev-vdW-DF2": 0.27, "RPBE": 0.8, "ωB97M-V": 0.06}, "agreement": "The slab's 4 methods with dispersion disagree on the sign, and span 0.37 eV, or 218% of r²SCAN+rVV10's value. RPBE, without dispersion, has the same sign as r²SCAN+rVV10."}, {"quantity": "reaction energy to the lowest product found", "definition": "The same equation's energy, to the lowest product of a separate search over sites and conformers, which a learned potential proposed and DFT relaxed. No path to that product was calculated. This case's series take this value. Its route or site, before it relaxed: with the Cu set on three O of the face's, in a search over the places beside its anchor. In it O124 is bonded to Al110, Al103 and Cu155; Cu155 is bonded to O124, O156, O116, N160 and O128.", "eV": {"r²SCAN+rVV10": -0.16, "HSE06-D3(BJ)": -0.5, "rev-vdW-DF2": 0.04, "RPBE": 0.7, "ωB97M-V": -0.35}, "agreement": "The slab's 4 methods with dispersion disagree on the sign, and span 0.54 eV, or 338% of r²SCAN+rVV10's value. RPBE, without dispersion, has the opposite sign to r²SCAN+rVV10."}, {"quantity": "reaction energy before anything leaves", "definition": "The energy of the path's end less that of the reactants apart.", "eV": {"r²SCAN+rVV10": -0.67, "HSE06-D3(BJ)": -0.9, "rev-vdW-DF2": -0.5, "RPBE": 1.58, "ωB97M-V": -0.83}, "agreement": "The slab's 4 methods with dispersion agree on the sign, and span 0.40 eV, or 60% of r²SCAN+rVV10's value. RPBE, without dispersion, has the opposite sign to r²SCAN+rVV10."}, {"quantity": "desorption energy of what leaves", "definition": "The energy of the products apart less that of the path's end. It includes the surface's relaxation afterwards, and no barrier to it was searched for.", "eV": {"r²SCAN+rVV10": 0.84, "HSE06-D3(BJ)": 0.8, "rev-vdW-DF2": 0.77, "RPBE": -0.78, "ωB97M-V": 0.89}, "agreement": "The slab's 4 methods with dispersion agree on the sign, and span 0.12 eV, or 14% of r²SCAN+rVV10's value. RPBE, without dispersion, has the opposite sign to r²SCAN+rVV10."}], "notes": ["No rate is given, since the barrier or the vibrations that were calculated don't support one."], "states": {"about": "All of these are r²SCAN+rVV10's, unless a key names another method. An atom's number is its place in the cell, and a bonded neighbour is any atom within about 1.3 times the sum of the covalent radii, which at a saddle can be a mere contact. Energies count from the surface before the step, with any arriving gas far away. An imaginary wavenumber is from DFT's curvature along a direction that the optimiser's model gave, so its size is a lower limit. Stiff vibrations are the harmonic ones above 1300 cm⁻¹, of the atoms around the reacting bonds alone. Atoms' moments are Hirshfeld's. A slab's gap and edges are those of the whole thin slab at its k-points, surface states and underside included, so they aren't the material's own. Where a molecule has no bound empty level, its LUMO is a state of its box. The dipole is the whole cell's, and is positive where its positive end is on top.", "in_order": [{"state": "the surface before the step", "is": "a minimum", "lengths_Å": {"O124–H144": 0.96, "H151–O124": 2.08, "O128–H151": 0.97}, "stiff_vibrations_per_cm": [3614, 3893], "bonded_neighbours_Å": {"O124": "H144 0.96, Al110 1.82, Al103 1.93", "O128": "H151 0.97, Al109 1.82, Al100 1.93", "H144": "O124 0.96", "H151": "O128 0.97"}, "bader_charges_e": {"O124": -1.44, "O128": -1.5, "H144": 0.57, "H151": 0.62}, "gap_eV": {"r²SCAN+rVV10": 5.0, "HSE06-D3(BJ)": 5.69}, "band_edges_from_the_vacuum_eV": {"r²SCAN+rVV10": {"highest_filled": -5.57, "lowest_empty": -0.57}, "HSE06-D3(BJ)": {"highest_filled": -6.32, "lowest_empty": -0.63}}, "dipole_e_Å": 0.84}, {"state": "the arriving gas", "is": "a molecule of CuC₁₀H₂₄N₂O₂", "lengths_Å": {"Cu155–O156": 1.87, "Cu155–N160": 2.05}, "bonded_neighbours_Å": {"Cu155": "O156 1.87, O175 1.87, N179 2.05, N160 2.05", "O156": "C157 1.39, Cu155 1.87", "N160": "C162 1.46, C161 1.47, C159 1.48, Cu155 2.05"}, "bader_charges_e": {"Cu155": 1.05, "O156": -1.16, "N160": -1.04}, "moments_muB": {"molecule": 1.0, "Cu155": 0.59}, "homo_lumo_gap_eV": {"r²SCAN+rVV10": 1.77, "HSE06-D3(BJ)": 3.87}}, {"state": "the adsorbed complex", "is": "a minimum off the path, the lowest that was found with the gas whole, which may lie at another site", "energy_eV": -1.69, "lengths_Å": {"Cu155–O156": 1.89, "Cu155–N160": 2.14, "Cu155–O128": 2.46, "O156–H141": 1.69}, "stiff_vibrations_per_cm": [3612, 3692], "bonded_neighbours_Å": {"O128": "H151 0.97, Al109 1.84, Al100 1.98", "H141": "O121 0.99", "Cu155": "O156 1.89, O175 1.90, N160 2.14, N179 2.16", "O156": "C157 1.40, Cu155 1.89", "N160": "C161 1.47, C162 1.47, C159 1.48, Cu155 2.14"}, "bader_charges_e": {"O128": -1.46, "H141": 0.63, "Cu155": 1.11, "O156": -1.16, "N160": -1.04, "sum over the atoms from the gas": 0.03}, "moments_muB": {"cell": 1.0, "Cu155": 0.62}, "gap_eV": {"r²SCAN+rVV10": 1.75, "HSE06-D3(BJ)": 3.76}, "dipole_e_Å": 1.19}, {"state": "the path's start", "is": "a minimum", "energy_eV": -1.35, "lengths_Å": {"H144–O156": 2.11, "Cu155–O128": 2.09, "O124–H144": 0.96, "H151–O124": 2.08, "Cu155–O156": 1.88, "Cu155–N160": 2.09, "O128–H151": 0.98}, "other_bonds_since_the_reactants": "Cu155–N179 parted"}, {"state": "the saddle", "is": "a saddle", "energy_eV": -0.58, "lengths_Å": {"H144–O156": 1.32, "Cu155–O128": 1.93, "O124–H144": 1.12, "H151–O124": 1.0, "Cu155–O156": 1.96, "Cu155–N160": 2.15, "O128–H151": 1.85}, "angles_deg": {"O124–H144–O156": 156, "Cu155–O156–H144": 115, "O156–Cu155–O128": 94, "N160–Cu155–O128": 145, "H151–O128–Cu155": 102}, "imaginary_wavenumber_per_cm": 113, "stiff_vibrations_per_cm": [1423, 1859, 3115], "bonded_neighbours_Å": {"O124": "H151 1.00, H144 1.12, Al110 1.90, Al103 2.07", "O128": "Al109 1.79, Al100 1.90, Cu155 1.93", "H144": "O124 1.12", "H151": "O124 1.00", "Cu155": "O175 1.90, O128 1.93, O156 1.96, N160 2.15", "O156": "C157 1.41, Cu155 1.96", "N160": "C161 1.47, C162 1.47, C159 1.48, Cu155 2.15"}, "bader_charges_e": {"O124": -1.43, "O128": -1.51, "H144": 0.65, "H151": 0.65, "Cu155": 1.15, "O156": -1.19, "N160": -1.03}, "moments_muB": {"cell": 1.0, "Cu155": 0.65}, "gap_eV": {"r²SCAN+rVV10": 1.77, "HSE06-D3(BJ)": 3.82}, "dipole_e_Å": 1.1, "other_bonds_since_the_reactants": "Cu155–N179 parted"}, {"state": "the path's end", "is": "a minimum", "energy_eV": -0.67, "lengths_Å": {"H144–O156": 1.03, "Cu155–O128": 1.89, "O124–H144": 1.5, "H151–O124": 0.98, "Cu155–O156": 2.05, "Cu155–N160": 2.14, "O128–H151": 2.04}, "stiff_vibrations_per_cm": [1556, 2507, 3426], "bonded_neighbours_Å": {"O124": "H151 0.98, Al110 1.85, Al103 1.96", "O128": "Al109 1.79, Al100 1.92, Cu155 1.89", "H144": "O156 1.03", "H151": "O124 0.98", "Cu155": "O128 1.89, O175 1.90, O156 2.05, N160 2.14", "O156": "H144 1.03, C157 1.43, Cu155 2.05", "N160": "C161 1.47, C162 1.48, C159 1.48, Cu155 2.14"}, "bader_charges_e": {"O124": -1.47, "O128": -1.49, "H144": 0.66, "H151": 0.63, "Cu155": 1.14, "O156": -1.19, "N160": -1.04}, "moments_muB": {"cell": 1.0, "Cu155": 0.64, "O128": 0.11}, "gap_eV": {"r²SCAN+rVV10": 1.49, "HSE06-D3(BJ)": 3.43}, "dipole_e_Å": 1.29, "other_bonds_since_the_reactants": "Cu155–N179 parted"}, {"state": "the surface after the step", "is": "a minimum", "lengths_Å": {"Cu155–O128": 1.93, "H151–O124": 0.97, "O128–H151": 2.24}, "stiff_vibrations_per_cm": [3641], "bonded_neighbours_Å": {"O124": "H151 0.97, Al110 1.81, Al103 1.91", "O128": "Al109 1.79, Al100 1.90, Cu155 1.93", "H151": "O124 0.97", "Cu155": "O175 1.91, O128 1.93, O121 1.94, N179 2.02"}, "bader_charges_e": {"O124": -1.5, "O128": -1.52, "H151": 0.62, "Cu155": 1.13}, "moments_muB": {"cell": 1.0, "Cu155": 0.63}, "gap_eV": {"r²SCAN+rVV10": 1.91, "HSE06-D3(BJ)": 4.12}, "band_edges_from_the_vacuum_eV": {"r²SCAN+rVV10": {"highest_filled": -4.09, "lowest_empty": -2.18}, "HSE06-D3(BJ)": {"highest_filled": -5.2, "lowest_empty": -1.08}}, "dipole_e_Å": 1.08, "other_bonds_since_the_reactants": "O121–Cu155 formed"}, {"state": "the leaving gas", "is": "a molecule of C₅H₁₃NO", "lengths_Å": {"H144–O156": 0.97}, "stiff_vibrations_per_cm": [1387, 3645], "bonded_neighbours_Å": {"H144": "O156 0.97", "O156": "H144 0.97, C157 1.42", "N160": "C161 1.45, C162 1.45, C159 1.46"}, "bader_charges_e": {"H144": 0.57, "O156": -1.14, "N160": -1.05}, "homo_lumo_gap_eV": {"r²SCAN+rVV10": 5.38, "HSE06-D3(BJ)": 5.8}}]}, "structures": {"about": "Positions in Å of the reacting groups and the atoms that hold them, with the vacuum along +z. The slab is periodic in its plane, so two bonded atoms may be printed a cell apart. The minima and saddles are r²SCAN+rVV10's.", "the path's start": "Al100 1.79 5.24 11.38; Al103 5.38 8.26 11.41; Al109 3.59 3.11 11.70; Al110 2.67 7.81 11.71; O124 4.20 7.30 12.53; O128 3.23 4.63 12.71; H144 4.23 7.29 13.49; H151 4.00 5.24 12.68; Cu155 2.60 4.51 14.69; O156 2.94 6.35 14.87; C157 2.29 6.92 15.98; C158 2.21 8.43 15.84; C159 0.91 6.29 16.07; N160 1.05 4.81 16.06; C161 1.38 4.31 17.40; C162 -0.20 4.18 15.61; H163 2.86 6.68 16.91; H164 1.71 8.68 14.91; H165 1.68 8.87 16.69; H166 3.21 8.85 15.80; H167 0.35 6.57 15.17; H168 0.34 6.61 16.96; H169 2.34 4.71 17.73; H170 1.44 3.23 17.37; H171 0.61 4.61 18.12; H172 -0.50 4.63 14.67; H173 -0.01 3.11 15.47; H174 -0.99 4.31 16.36; O175 2.78 2.64 14.93; C176 3.45 2.01 15.98; C177 2.86 0.61 16.16; C178 4.96 1.87 15.77; N179 5.68 3.11 15.48; C180 7.11 2.83 15.54; C181 5.36 4.18 16.42; H182 3.30 2.56 16.92; H183 1.78 0.68 16.32; H184 3.31 0.08 17.01; H185 3.05 0.02 15.25; H186 5.37 1.41 16.69; H187 5.15 1.18 14.94; H188 7.41 2.52 16.56; H189 7.36 2.05 14.83; H190 7.68 3.72 15.27; H191 5.96 5.06 16.18; H192 4.31 4.48 16.33; H193 5.56 3.90 17.46", "the saddle": "Al100 1.81 5.20 11.43; Al103 5.42 8.28 11.36; Al109 3.57 3.18 11.75; Al110 2.64 7.81 11.67; O124 4.18 7.20 12.61; O128 3.19 4.69 12.64; H144 3.95 7.11 13.70; H151 4.23 6.21 12.45; Cu155 2.83 4.70 14.54; O156 3.48 6.52 14.78; C157 3.00 7.18 15.93; C158 3.15 8.69 15.81; C159 1.55 6.77 16.10; N160 1.44 5.29 16.07; C161 1.71 4.74 17.40; C162 0.09 4.87 15.66; H163 3.58 6.84 16.81; H164 2.62 9.05 14.93; H165 2.76 9.19 16.70; H166 4.20 8.95 15.71; H167 0.98 7.16 15.25; H168 1.10 7.16 17.02; H169 2.72 4.99 17.73; H170 1.61 3.65 17.36; H171 0.99 5.13 18.13; H172 -0.16 5.30 14.69; H173 0.08 3.78 15.57; H174 -0.65 5.18 16.41; O175 2.79 2.83 14.91; C176 3.44 2.18 15.96; C177 2.80 0.80 16.14; C178 4.95 1.96 15.76; N179 5.73 3.17 15.49; C180 7.15 2.82 15.54; C181 5.47 4.24 16.44; H182 3.33 2.73 16.91; H183 1.72 0.92 16.27; H184 3.20 0.27 17.01; H185 2.98 0.20 15.25; H186 5.33 1.47 16.68; H187 5.11 1.27 14.92; H188 7.44 2.48 16.54; H189 7.35 2.04 14.81; H190 7.76 3.68 15.27; H191 6.11 5.09 16.21; H192 4.44 4.58 16.36; H193 5.66 3.92 17.48", "the path's end": "Al100 1.81 5.20 11.41; Al103 5.40 8.27 11.38; Al109 3.57 3.17 11.74; Al110 2.68 7.80 11.69; O124 4.21 7.28 12.59; O128 3.17 4.66 12.66; H144 3.95 6.97 14.03; H151 4.35 6.31 12.46; Cu155 2.77 4.64 14.50; O156 3.70 6.43 14.88; C157 3.15 7.20 15.94; C158 3.40 8.68 15.75; C159 1.67 6.87 16.02; N160 1.47 5.40 16.02; C161 1.69 4.85 17.36; C162 0.09 5.07 15.61; H163 3.65 6.86 16.86; H164 2.95 9.02 14.81; H165 2.97 9.25 16.57; H166 4.47 8.88 15.72; H167 1.17 7.28 15.14; H168 1.21 7.31 16.91; H169 2.71 5.04 17.69; H170 1.52 3.78 17.33; H171 1.00 5.30 18.08; H172 -0.14 5.49 14.64; H173 0.00 3.99 15.55; H174 -0.62 5.46 16.36; O175 2.62 2.80 14.96; C176 3.28 2.14 16.00; C177 2.59 0.79 16.21; C178 4.77 1.87 15.77; N179 5.61 3.05 15.51; C180 7.00 2.62 15.51; C181 5.42 4.09 16.51; H182 3.20 2.70 16.95; H183 1.51 0.94 16.33; H184 2.97 0.27 17.09; H185 2.76 0.16 15.33; H186 5.14 1.34 16.66; H187 4.88 1.20 14.91; H188 7.29 2.21 16.49; H189 7.14 1.87 14.74; H190 7.65 3.46 15.26; H191 6.10 4.91 16.30; H192 4.41 4.48 16.47; H193 5.63 3.72 17.54"}, "notes_on_the_results": {"doubts": ["The path starts where Cu155–N179 parted already. No path up to there was converged, so a higher saddle may come first."]}, "run_times": ["search for the step's paths with the learned potential PET-MAD and D3(BJ) (193 atoms): 11,283 s on 16 vCPUs (AMD EPYC).", "first guesses at the step's saddles with the learned potential PET-MAD and D3(BJ) (193 atoms): 902 s on 16 vCPUs (AMD EPYC).", "searches for saddles and their ends with a learned potential, and not DFT, 3 runs (193 atoms): 31 to 198 s each on one shared H100.", "turning groups about their bonds, with no energies: 5 s on 4 vCPUs (AMD EPYC).", "relaxations with a learned potential, and not DFT, 2 runs (173 to 193 atoms): 43 to 68 s each on one shared H100.", "checks of the proposed structures with the learned potential PET-MAD and D3(BJ), 2 runs (193 atoms): 168 to 350 s each on 8 vCPUs (AMD EPYC).", "r²SCAN+rVV10 relaxation in our DFT code, with the learned potential PET-MAD choosing the steps, 12 runs (154 to 193 atoms): 34 to 549 s each on 16 vCPUs (AMD EPYC, Intel Xeon).", "r²SCAN+rVV10 single point in our DFT code, with a search for lower electronic states, 15 runs (154 to 193 atoms): 48 to 396 s each on 16 vCPUs (AMD EPYC, Intel Xeon, Intel Xeon 6975P-C).", "r²SCAN+rVV10 relaxation of a molecule in our DFT code, with the learned potential PET-MAD choosing the steps (39 atoms): 295 s on 16 vCPUs (Intel Xeon).", "r²SCAN+rVV10 single point of a molecule in our DFT code, with a search for lower electronic states (39 atoms): 140 s on 16 vCPUs (Intel Xeon).", "r²SCAN+rVV10 search for saddles and their ends in our DFT code, with the learned potential PET-MAD choosing the steps, 3 runs (193 atoms): 2,898 to 4,080 s each on 16 vCPUs (AMD EPYC, Intel Xeon).", "search for the lowest product with the learned potential PET-MAD and D3(BJ) (193 atoms): 1,115 s on 16 vCPUs (AMD EPYC).", "relaxations with the learned potential PET-MAD and D3(BJ) (173 atoms): 386 s on 16 vCPUs (AMD EPYC).", "r²SCAN+rVV10 relaxation of a molecule in our DFT code, with the learned potential PET-MAD choosing the steps, 2 runs (20 atoms): 38 to 40 s each on 8 vCPUs (AMD EPYC).", "r²SCAN+rVV10 single point of a molecule in our DFT code, with a search for lower electronic states, 2 runs (20 atoms): 118 to 123 s each on 8 vCPUs (Intel Xeon).", "rev-vdW-DF2 single point in our DFT code, with a search for lower electronic states, 2 runs (154 to 173 atoms): 30 to 215 s each on 16 vCPUs (AMD EPYC, Intel Xeon).", "RPBE single point in our DFT code, with a search for lower electronic states, 2 runs (154 to 173 atoms): 27 to 71 s each on 16 vCPUs (AMD EPYC, Intel Xeon).", "HSE06-D3(BJ) single point in our DFT code, with a search for lower electronic states, 2 runs (154 to 173 atoms): 18 to 25 s each on one H100.", "ωB97M-V single point in our DFT code, with a search for lower electronic states (173 atoms): 43 s on one H100.", "rev-vdW-DF2 single point of a molecule in our DFT code, with a search for lower electronic states (39 atoms): 103 s on 16 vCPUs (Intel Xeon).", "RPBE single point of a molecule in our DFT code, with a search for lower electronic states (39 atoms): 66 s on 16 vCPUs (Intel Xeon).", "HSE06-D3(BJ) single point of a molecule in our DFT code, with a search for lower electronic states (39 atoms): 16 s on one H100.", "ωB97M-V single point of a molecule in our DFT code, with a search for lower electronic states (39 atoms): 25 s on one H100.", "rev-vdW-DF2 single point of a molecule in our DFT code, with a search for lower electronic states (20 atoms): 35 s on 8 vCPUs (AMD EPYC).", "RPBE single point of a molecule in our DFT code, with a search for lower electronic states (20 atoms): 11 s on 8 vCPUs (AMD EPYC).", "HSE06-D3(BJ) single point of a molecule in our DFT code, with a search for lower electronic states (20 atoms): 50 s on 8 vCPUs (AMD EPYC).", "ωB97M-V single point of a molecule in our DFT code, with a search for lower electronic states (20 atoms): 130 s on 8 vCPUs (AMD EPYC).", "ωB97M-V single point in our DFT code, with a search for lower electronic states (154 atoms): 21 s on one H200.", "rev-vdW-DF2 single points on 4 structures in our DFT code, with a search for lower electronic states (193 atoms): 544 s on 16 vCPUs (Intel Xeon).", "RPBE single points on 4 structures in our DFT code, with a search for lower electronic states (193 atoms): 302 s on 16 vCPUs (AMD EPYC).", "HSE06-D3(BJ) single points on 4 structures in our DFT code, with a search for lower electronic states (193 atoms): 3,392 s on 16 vCPUs (Intel Xeon).", "ωB97M-V single points on 4 structures in our DFT code, with a search for lower electronic states (193 atoms): 153 s on one H100.", "r²SCAN+rVV10 force constants by finite differences in our DFT code, 6 runs (39 to 193 atoms): 337 to 3,072 s each on 16 vCPUs (AMD EPYC, Intel Xeon).", "r²SCAN+rVV10 force constants by finite differences in our DFT code (20 atoms): 190 s on 8 vCPUs (AMD EPYC)."]}